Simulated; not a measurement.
{"fragment": "SiH2Cl", "formula": "SiH2Cl", "covered_by": "CH2CHCH2*, 4 in the cell, or 2.5 a nm²", "face": "IrSi(011)", "about": "Part of a network of reactions for the thermal atomic layer deposition of IrSi on itself. The slab was cut from the crystal at rev-vdW-DF2's lattice (a = 5.556, b = 3.295, c = 6.265 Å), and is 7.4 Å thick, with its lowest 50% of atoms held and Si outermost. In rev-vdW-DF2 it had the lowest surface energy, by only 1 to 3%, of 38 endings of 9 low-index faces that aren't polar, each in its smallest cell, at chemical potentials midway between those of the film's equilibria with its two neighbouring solids. In rev-vdW-DF2's tests of this slab with Cl, CO and an adatom, a finer k-mesh than the energies' moved an energy of adsorption by up to 0.03 eV (1.6%), and more held layers by 0.07 eV (4.1%), where the percentages are of those energies' mean size.", "method": "Plane-wave PAW DFT in our DFT code. rev-vdW-DF2 made the structures and vibrations, from starts that learned potentials proposed, and r²SCAN+rVV10, optB88-vdW and RPBE are single points on those structures. optB88-vdW is close kin to rev-vdW-DF2, so their agreement shows little. RPBE has no dispersion, so it binds large fragments too weakly, to the slab and to each other. A star marks what is adsorbed. Energies are electronic, with no zero-point energy unless they say so. PET-MAD ran with D3 dispersion. The slab is Ir48Si48, with its lowest 48 atoms held, in a cell of 1.57 nm² by 22.5 Å, with a dipole correction. Its k-mesh is 2×2 shifted for structures and 2×2 shifted for energies, which are extrapolated from a Gaussian smearing of 0.2 eV. Each energy had a search for lower electronic states. rev-vdW-DF2's also tested for a magnet, and the other methods have spin only where it found one. In a bond or a structure the slab's atoms are marked (s) and the layer's (l), and z is from the slab's highest atom under the layer alone. Atoms count as bonded within 1.22 times the sum of their covalent radii plus 0.1 Å, and hollows of different stacking aren't told apart. Wavenumbers are with the slab held still, so by the reduced mass the stretch of a bond to one of its atoms is too low, by up to about half where that atom is much the lighter. The layer is held still too, so the stretch of a heavy atom's bond to one of its light atoms can be several times too low. The layer's copies are spectators, and whatever the equation names is added to them. Every structure has that same count, which stay whole on the slab but are arranged anew, and its energy is taken against the layer alone, as its own search arranged it, which needn't be the lowest way. What is added can squeeze the spectators into the rest of a small cell, which can cost more than on a wide face at this coverage. Only a metal atom that is added, bare or in a complex, may bond to spectators, and not if one of its ligands is their like. Any other bond to one counts as another species, and so as another step. Whether such a layer would form, or last at a process's temperature, isn't tested here.", "the_layer_alone_in_rev-vdW-DF2": {"copies_by_their_bonds": {"C to 1 Ir; C to 1 Si (×2)": 4}}, "known_errors": ["Against 9 binding energies of H, O and small molecules on Ru, Rh and Ir, derived from measurements, the mean absolute error was 0.33 eV (29% of the mean size) in rev-vdW-DF2, 0.49 (43%) in r²SCAN+rVV10, 0.33 (29%) in optB88-vdW and 0.29 (25%) in RPBE. In rev-vdW-DF2, all of them were too strong. RPBE's error is mostly that of NH₃ and two alkanes, which it binds too weakly or not at all. In rev-vdW-DF2, 7 differences between them of over 0.2 eV (0.61 on average) were 25% off, and 100% had the right sign. So rev-vdW-DF2 missed our pass mark (0.2 eV and 25%, with differences under 50% off and 85% right in sign). Trends between faces are barely tested. No measured case had a halogen, a precursor or a large ligand, or was on Mo or a compound.", "That check is of clean faces. Among spectators only two values were checked, water's binding among O on Ru and CO's barrier to burning among O on Rh (with 0.44 of a layer, against the measured 0.5), and the mean absolute error was 0.18 eV (20% of the mean size) in rev-vdW-DF2, 0.33 (37%) in r²SCAN+rVV10, 0.18 (21%) in optB88-vdW and 0.27 (30%) in RPBE. These are too few for a pass.", "A lower arrangement may exist. A fragment that is no step's reactant has seldom had such a start.", "Of 161 random states and tops on covered faces, a search twice as long from another seed found one lower by over 0.1 eV for 29 (18%), by 1.12 eV at most, and only a higher one for 25. It found one for 1 of the 2 that had none.", "In 14 random cases with no spin in the narrower cells, VASP's r²SCAN+rVV10 gave the saddles' heights over their two ends within 0.008 eV of this program's on average (1.0% of their mean size), and 0.04 eV at worst."], "search": "The learned potential PET-MAD relaxed 64 starts, and then 32 changes to the lowest. Some were set aside, as it broke up (7 starts); a spectator broke up (1 start). Another learned potential relaxed the lowest again. DFT relaxed 3 of the proposed structures.", "reaction": "SiH4(g) + HCl(g) → SiH2Cl* + 1.5 H2(g)", "its_energy_eV": {"covered": {"rev-vdW-DF2": -2.56, "r²SCAN+rVV10": -2.8, "optB88-vdW": -2.49, "RPBE": -1.39, "range": "1.41 eV, 61% of their mean size (0.31 eV without RPBE)", "signs": "agree"}, "clean": {"rev-vdW-DF2": -2.43, "r²SCAN+rVV10": -2.7, "optB88-vdW": -2.32, "RPBE": -1.65}}, "rise_from_the_clean_face_eV": {"rev-vdW-DF2": -0.13, "r²SCAN+rVV10": -0.1, "optB88-vdW": -0.17, "RPBE": 0.26, "range": "0.43 eV, 261% of their mean size (0.07 eV without RPBE)", "signs": "differ, but only by RPBE's"}, "in_rev-vdW-DF2": {"bonded": "Si to 2 Ir; H to 1 Ir", "bonded_on_the_clean_face": "Si to 2 Ir; H to 1 Ir; Cl to 1 Si", "bonds_to_the_slab_Å": {"Si1–Ir(s)": [2.31, 2.44], "H2–Ir(s)": [1.7]}, "own_bonds_Å": {"Si1–H2": 1.8, "Si1–H3": 1.5, "Si1–Cl4": 2.1}, "bader_charge_e": 0.45, "bader_charges_e": {"Si1": 2.13, "H2": -0.3, "H3": -0.63, "Cl4": -0.75}, "work_function_eV": {"the_layer_alone": 4.3, "with_it": 4.41}, "wavenumbers_cm-1": "50 111 154 249 324 445 489 583 785 895 1747 2124", "to_the_nearest_spectators_Å": ["Cl4–H(l) 2.82", "Cl4–H(l) 2.91", "Si1–C(l) 3.72"], "structure_Å": "Si1 0.00 0.00 1.15; H2 0.94 -1.53 1.05; H3 -0.85 -0.67 2.18; Cl4 1.08 1.33 2.36; Ir(s) -0.83 0.73 -0.88; Ir(s) 1.25 -1.17 -0.59; H(l) 3.05 -0.67 2.53; H(l) -1.02 3.34 2.50; C(l) -3.67 -0.32 1.69"}, "run_times": ["a search for a fragment's layers with the learned potential PET-MAD (208 atoms): 10,047 s on 16 vCPUs (AMD EPYC).", "anneals by molecular dynamics, and relaxations with a learned potential, and not DFT (128 atoms): 137 s on one shared H100.", "relaxations with a learned potential, and not DFT, 2 runs (128 to 132 atoms): 2 s each on one shared H100.", "rev-vdW-DF2 relaxation of a slab in our DFT code, 8 runs (128 to 132 atoms): 119 to 331 s each on 16 vCPUs (AMD EPYC, Intel Xeon).", "rev-vdW-DF2 single point on a slab in our DFT code, with a search for lower electronic states, 4 runs (128 to 132 atoms): 30 to 431 s each on 16 vCPUs (AMD EPYC, Intel Xeon).", "a search for a fragment's poses with the learned potential PET-MAD (100 atoms): 178 s on 16 vCPUs (AMD EPYC).", "a search for a fragment's poses among spectators with the learned potential PET-MAD (132 atoms): 436 s on 16 vCPUs (Intel Xeon).", "r²SCAN+rVV10 single point on a slab in our DFT code, with a search for lower electronic states, 2 runs (128 to 132 atoms): 137 to 493 s each on 16 vCPUs (AMD EPYC, Intel Xeon).", "optB88-vdW single point on a slab in our DFT code, with a search for lower electronic states, 2 runs (128 to 132 atoms): 45 to 72 s each on 16 vCPUs (AMD EPYC, Intel Xeon).", "RPBE single point on a slab in our DFT code, with a search for lower electronic states, 2 runs (128 to 132 atoms): 27 to 36 s each on 16 vCPUs (AMD EPYC).", "rev-vdW-DF2 force constants of an adsorbate by finite differences in our DFT code (132 atoms): 638 s on 16 vCPUs (Intel Xeon)."]}